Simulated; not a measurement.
{"formula": "Y4Pd15Sn", "space_group": "P4/mmm", "property": "plasma frequency and Fermi velocity", "method": {"name": "r²SCAN", "program": "The DFT code and BoltzTraP2 26.3.1", "known_error": "In our tests on 28 metals, its plasma frequencies missed the measured ones by 13% in the median and were mostly too high, most of all in the magnets Fe and FeSn, at 1.7 and 2.6 times the measured."}, "notes": ["BoltzTraP2 interpolated the bands from 455 irreducible k-points. The sums over the Fermi surface are at 300 K, without spin–orbit coupling. The plasma frequency is Drude's, unscreened. All electrons are taken to have one mean free path λ, which isn't calculated. Correlations that make electrons heavier are left out."], "structure": {"cell": {"a": 4.085, "c": 20.308}, "sites": [["Y", "2g", 0, 0, 0.1974], ["Y", "2g", 0, 0, 0.3992], ["Pd", "1c", 0.5, 0.5, 0], ["Pd", "2e", 0, 0.5, 0.5], ["Pd", "2h", 0.5, 0.5, 0.1958], ["Pd", "2h", 0.5, 0.5, 0.3985], ["Pd", "4i", 0, 0.5, 0.0945], ["Pd", "4i", 0, 0.5, 0.2977], ["Sn", "1a", 0, 0, 0]], "relaxed_in": "r²SCAN", "starting_structure": "a calculated one from the Alexandria database"}, "values": {"plasma_frequency_eV": 3.42, "rms_fermi_velocity_1e5_m_per_s": 5.62, "resistivity_times_mean_free_path_1e-16_ohm_m2": 25.1, "lowest_plasma_frequency_eV": 2.66, "highest_plasma_frequency_eV": 3.74, "resistivity_times_mean_free_path_along_best_axis_1e-16_ohm_m2": 21.2, "resistivity_times_mean_free_path_along_worst_axis_1e-16_ohm_m2": 39.7}, "ground_state": {"method": "r²SCAN", "program": "dft", "energy_above_hull_meV_per_atom": 2, "magnetic_order": "none"}, "notes_on_the_results": {"notes": ["The plasma frequency is 3.74 eV in the ab plane and 2.66 along c, with a root mean square of 3.42. On their own k-mesh, these sums have 0.24 states per eV and atom at the Fermi level.", "The resistivity times λ is 21.2 × 10⁻¹⁶ Ω m² in the ab plane and 39.7 along c, with a harmonic mean of 25.1."]}, "run_times": {"this_property": ["r²SCAN single point with band energies, 7 runs (20 atoms, 128 k-points): from 22 s (bands at 84 k-points) to 85 s (bands at 320 k-points) on 16 vCPUs, summing to 5.9 min.", "BoltzTraP2, band interpolation and Boltzmann transport, 4 runs (20 atoms, 13 bands): from 9 s (40 irreducible k-points) to 12 s (455 irreducible k-points) on 4 vCPUs (AMD EPYC), summing to 42 s.", "Together these used 97 vCPU-minutes."]}}